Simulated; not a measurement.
{"material": "YNi on c-BN(110)", "family": "contacts to nitride semiconductors", "design": {"semiconductor": "c-BN", "face": "(110)", "contact": "YNi"}, "name": "YNi on c-BN(110)", "semiconductor": "c-BN", "semiconductor_face": "(110)", "contact": "YNi", "contact_structure": "relaxed from COD 2106095", "contact_space_group": "Pnma", "spin": "none, so any magnetic order is left out", "terminating_element": null, "segregated_element": null, "method": "Periodic cells of alternating semiconductor and contact, each with two interfaces and its own orientation of the contact, which takes the strain. The learned potential PET-MAD chose each cell's endings and arrangement. Our DFT code then relaxed all but the semiconductor's middle in r²SCAN (PAW, 480 eV). A barrier joins r²SCAN's Fermi level to the bulk's HSE06 band edges through the electrostatic potential in that middle, with spin–orbit coupling in the valence edge. It and the interface energy are means of the cell's two interfaces. The interface energy is against the bulk semiconductor and the strained contact, whose strain energy is the learned potential's, at the chemical potentials given, which are in the middle of any range that is left free, and against the pure element for any added atoms. That with no reservoir has each cell at the potentials that favour it least, of those that the two crystals allow. A relaxation has settled once its forces are under 0.12 eV/Å and the next step promises under 0.03 eV, or once they are under 0.35 eV/Å and two steps have gained under 0.03 eV.", "check_against_measurements": {"summary": "This method failed its comparison with measurements on such contacts. Against published electron barriers of 13 contacts on GaN and AlN, it was 1.16 eV off (root mean square), though studies of n-type and p-type layers differ by more than that among themselves. Within one study, the difference between two contacts was 1.00 eV off, which is worse than the 0.42 eV of predicting none. AlGaN₂, BN, most compounds and interface energies are unchecked. That comparison came before the search was made to favour stoichiometric faces, and a rerun of most of its cases was still worse than predicting none. The calculated gaps of GaN and AlN are 3.15 and 5.61 eV, against a measured 3.43 (Liu et al., MRS Proceedings) and 6.02 (Physical Review B 82, 075208, 2010). So these values are this method's, and aren't known to be a real contact's.", "properties": {}}, "notes": ["every interface is clean and at 0 K; the search lets the outer 3 to 4 Å of each crystal mix, which for a reactive metal can take up most or all of the contact, as that may be only 11 Å thick", "the search is short and can miss the lowest arrangement, and the barriers have no image lowering or band bending", "the k-mesh is shifted to leave out the zone's centre, so states at a band's very edge aren't sampled; a negative barrier means that the Fermi level lies in the band, and its size is rough", "VASP supplied the band edges' small steps from the k-mesh to the true extrema, and the spin–orbit shift", "in choosing the cells, any more or less N than a stoichiometric face has was priced at whichever end of the semiconductor's range of chemical potentials favours it least"], "electron_barrier_eV": 2.45, "hole_barrier_eV": 3.33, "hse06_band_gap_eV": 5.78, "interface_energy_J_per_m2": 2.62, "interface_energy_with_no_reservoir_J_per_m2": 2.86, "values_are": "means over the cells", "cells_without_a_result": 0, "barrier_standard_error_eV": 0.3, "barrier_standard_error_is": "from these cells' scatter", "chemical_potentials_against_the_elements_eV": {"B": -1.32, "N": -1.32, "Y": -0.39, "Ni": -0.39}, "cells": [{"contact_face": "(001)", "contact_strains_percent": [0.5, -5.9], "area_angstrom2": 55.4, "formula": "B84N85Ni22Y24", "electron_barrier_eV": 2.75, "hole_barrier_eV": 3.03, "interface_energy_J_per_m2": 2.48, "k_mesh": [4, 4, 1], "largest_force_eV_per_angstrom": 0.225, "relaxation_settled": true, "thickest_mixed_layer_angstrom": 0.3, "contact_atoms": 46, "contact_atoms_over_3.6_angstrom_from_the_semiconductors": 32, "structure_from_the_learned_potential": {"lattice_angstrom": [[0.0, 7.227, 0.0], [-7.665, 0.0, 0.0], [3.201, -2.808, 35.736]], "species": ["Ni", "Ni", "Y", "Y", "Ni", "Ni", "Y", "Y", "N", "Y", "Y", "Ni", "B", "N", "N", "N", "N", "N", "B", "B", "N", "B", "B", "B", "N", "N", "B", "B", "B", "N", "B", "N", "N", "N", "B", "B", "B", "N", "N", "B", "B", "N", "N", "N", "N", "B", "B", "B", "B", "B", "N", "N", "N", "N", "B", "N", "B", "B", "N", "B", "N", "N", "N", "N", "N", "N", "B", "B", "B", "B", "B", "B", "N", "N", "N", "N", "N", "N", "B", "B", "B", "B", "B", "B", "N", "N", "N", "N", "N", "N", "B", "B", "B", "B", "B", "B", "N", "N", "N", "N", "N", "N", "B", "B", "B", "B", "B", "B", "N", "N", "N", "N", "N", "N", "B", "B", "B", "B", "B", "B", "N", "N", "N", "N", "N", "N", "B", "B", "B", "B", "B", "B", "B", "B", "B", "B", "B", "N", "B", "N", "N", "N", "N", "N", "B", "B", "B", "B", "N", "B", "B", "N", "N", "N", "N", "N", "B", "B", "B", "B", "B", "B", "N", "N", "N", "N", "N", "N", "B", "B", "B", "B", "B", "B", "N", "N", "N", "N", "N", "N", "Ni", "Y", "Y", "Y", "Y", "Ni", "Ni", "Y", "Ni", "Ni", "Y", "Y", "Y", "Ni", "Ni", "Ni", "Ni", "Y", "Y", "Y", "Y", "Ni", "Ni", "Ni", "Ni", "Y", "Y", "Y", "Y", "Ni", "Ni", "Ni", "Ni", "Y", "Y"], "cartesian_positions_angstrom": [[-7.014, 4.238, -12.827], [-3.206, 4.237, -12.826], [-1.278, 6.386, -12.852], [-5.112, 6.436, -12.799], [-5.11, 3.675, -11.641], [-1.278, 3.718, -11.598], [-3.287, 1.674, -10.782], [-6.94, 1.674, -10.775], [-5.109, 7.066, -10.317], [-7.0, 5.402, -10.232], [-3.223, 5.402, -10.233], [-1.279, 0.033, -9.989], [-5.109, 0.431, -8.943], [-3.822, 0.986, -8.397], [-6.397, 0.988, -8.398], [-1.276, 4.419, -8.333], [-6.391, 4.378, -8.292], [-3.824, 4.382, -8.291], [-7.66, 0.145, -8.28], [-2.556, 0.147, -8.277], [-1.276, 0.915, -8.265], [-5.106, 3.731, -8.044], [-2.537, 3.733, -8.025], [-0.014, 3.732, -8.026], [-2.577, 6.308, -7.09], [-7.654, 6.308, -7.091], [-3.839, 1.776, -7.057], [-6.371, 1.779, -7.06], [-1.282, 5.449, -7.032], [-5.105, 2.671, -7.032], [-1.274, 1.81, -7.013], [-2.548, 2.677, -7.016], [-0.0, 2.678, -7.015], [-5.116, 6.242, -7.0], [-6.36, 5.449, -6.978], [-3.872, 5.452, -6.972], [-5.108, 7.185, -5.788], [-6.383, 0.887, -5.776], [-3.827, 0.878, -5.776], [-2.554, -0.012, -5.75], [-7.654, -0.005, -5.756], [-1.275, 0.884, -5.757], [-1.28, 4.531, -5.748], [-3.822, 4.497, -5.722], [-6.394, 4.497, -5.726], [-2.55, 3.615, -5.7], [-5.108, 3.606, -5.705], [-7.668, 3.62, -5.7], [-6.385, 1.793, -4.476], [-3.829, 1.789, -4.479], [-2.559, 6.315, -4.474], [-7.66, 6.323, -4.479], [-5.107, 2.693, -4.473], [-2.548, 2.697, -4.47], [-1.273, 5.432, -4.461], [-0.005, 2.698, -4.472], [-1.275, 1.793, -4.467], [-6.384, 5.421, -4.456], [-5.115, 6.319, -4.463], [-3.841, 5.425, -4.455], [-1.278, 4.517, -3.194], [-1.278, 0.903, -3.194], [-6.387, 4.517, -3.194], [-6.387, 0.903, -3.194], [-3.832, 4.517, -3.194], [-3.832, 0.903, -3.194], [0.0, 0.0, -3.194], [0.0, 3.613, -3.194], [-5.11, 0.0, -3.194], [-5.11, 3.613, -3.194], [-2.555, 0.0, -3.194], [-2.555, 3.613, -3.194], [0.0, 6.323, -1.916], [0.0, 2.71, -1.916], [-5.11, 6.323, -1.916], [-5.11, 2.71, -1.916], [-2.555, 6.323, -1.916], [-2.555, 2.71, -1.916], [-6.387, 1.807, -1.916], [-6.387, 5.42, -1.916], [-3.832, 1.807, -1.916], [-3.832, 5.42, -1.916], [-1.278, 1.807, -1.916], [-1.278, 5.42, -1.916], [-6.387, 0.903, -0.639], [-6.387, 4.517, -0.639], [-3.832, 0.903, -0.639], [-3.832, 4.517, -0.639], [-1.278, 0.903, -0.639], [-1.278, 4.517, -0.639], [-5.11, 3.613, -0.639], [-5.11, 7.227, -0.639], [-2.555, 3.613, -0.639], [-2.555, 7.227, -0.639], [0.0, 3.613, -0.639], [0.0, 7.227, -0.639], [-5.11, 2.71, 0.639], [-5.11, 6.323, 0.639], [-2.555, 2.71, 0.639], [-2.555, 6.323, 0.639], [-7.665, 2.71, 0.639], [-7.665, 6.323, 0.639], [-3.832, 5.42, 0.639], [-3.832, 1.807, 0.639], [-1.278, 5.42, 0.639], [-1.278, 1.807, 0.639], [-6.387, 5.42, 0.639], [-6.387, 1.807, 0.639], [-3.832, 4.517, 1.916], [-3.832, 0.903, 1.916], [-1.278, 4.517, 1.916], [-1.278, 0.903, 1.916], [-6.387, 4.517, 1.916], [-6.387, 0.903, 1.916], [-2.555, 0.0, 1.916], [-2.555, 3.613, 1.916], [0.0, 0.0, 1.916], [0.0, 3.613, 1.916], [-5.11, 0.0, 1.916], [-5.11, 3.613, 1.916], [-2.555, 6.323, 3.194], [-2.555, 2.71, 3.194], [0.0, 6.323, 3.194], [0.0, 2.71, 3.194], [-5.11, 6.323, 3.194], [-5.11, 2.71, 3.194], [-1.278, 1.807, 3.194], [-1.278, 5.42, 3.194], [-6.387, 1.807, 3.194], [-6.387, 5.42, 3.194], [-3.832, 1.807, 3.194], [-3.832, 5.42, 3.194], [-2.554, 0.0, 4.455], [-5.112, -0.003, 4.455], [-2.557, 3.612, 4.462], [-0.002, 3.614, 4.456], [-5.116, 3.612, 4.461], [-3.835, 0.897, 4.48], [-7.664, -0.006, 4.464], [-1.283, 4.508, 4.48], [-6.39, 4.51, 4.48], [-1.278, 0.894, 4.477], [-3.837, 4.507, 4.48], [-6.388, 0.894, 4.476], [-3.835, 5.43, 5.706], [-1.28, 1.806, 5.715], [-6.393, 1.805, 5.714], [-3.837, 1.809, 5.726], [-2.559, 6.317, 5.74], [-1.277, 5.412, 5.738], [-6.388, 5.414, 5.738], [-5.11, 6.321, 5.745], [-0.004, 2.696, 5.741], [-0.001, 6.31, 5.756], [-2.56, 2.699, 5.756], [-5.115, 2.7, 5.756], [-5.117, -0.011, 7.008], [-2.556, -0.009, 7.002], [-7.663, 3.607, 7.011], [-0.002, -0.013, 7.03], [-2.542, 3.61, 7.02], [-5.122, 3.606, 7.023], [-6.391, 0.87, 7.045], [-1.28, 0.868, 7.044], [-3.837, 0.881, 7.053], [-1.272, 4.471, 7.05], [-6.388, 4.471, 7.049], [-3.835, 4.465, 7.068], [-3.832, 5.579, 8.057], [-1.261, 1.94, 8.082], [-6.401, 1.937, 8.086], [-3.83, 1.935, 8.128], [-6.405, 5.449, 8.248], [-1.259, 5.456, 8.244], [-5.099, 6.267, 8.268], [-2.568, 6.272, 8.268], [0.001, 6.302, 8.287], [-7.663, 2.634, 8.311], [-2.54, 2.616, 8.366], [-5.122, 2.614, 8.368], [-7.661, 5.132, 9.978], [-5.74, 6.979, 10.364], [-1.909, 6.984, 10.361], [-5.801, 3.259, 10.732], [-1.85, 3.259, 10.738], [-7.656, 1.321, 11.689], [-3.827, 1.248, 11.697], [-7.657, 5.829, 12.964], [-5.743, 0.825, 13.001], [-1.909, 0.826, 13.0], [-3.826, 5.898, 13.095], [-7.657, 2.482, 14.226], [-3.824, 2.512, 14.192], [-1.899, 4.515, 14.521], [-5.752, 4.514, 14.52], [-7.658, 5.013, 15.869], [-3.829, 5.016, 15.867], [-1.9, 7.088, 15.853], [-5.75, 7.091, 15.853], [-1.91, 3.418, 17.174], [-5.742, 3.416, 17.177], [-7.656, 1.379, 17.256], [-3.827, 1.38, 17.256], [-1.91, 0.878, 18.657], [-5.743, 0.88, 18.669], [-7.653, 6.056, 18.741], [-3.832, 6.06, 18.74], [-7.662, 2.407, 20.066], [-3.823, 2.408, 20.062], [-1.91, 4.468, 20.063], [-5.744, 4.483, 20.078], [-7.68, 4.971, 21.47], [-3.809, 4.97, 21.465], [-1.91, 6.991, 21.637], [-5.741, 6.982, 21.703]]}, "structure_relaxed_in_r2scan": {"lattice_angstrom": [[0.0, 7.227, 0.0], [-7.665, 0.0, 0.0], [3.204, -2.855, 35.653]], "species": ["Ni", "Ni", "Y", "Y", "Ni", "Ni", "Y", "Y", "N", "Y", "Y", "Ni", "B", "N", "N", "N", "N", "N", "B", "B", "N", "B", "B", "B", "N", "N", "B", "B", "B", "N", "B", "N", "N", "N", "B", "B", "B", "N", "N", "B", "B", "N", "N", "N", "N", "B", "B", "B", "B", "B", "N", "N", "N", "N", "B", "N", "B", "B", "N", "B", "N", "N", "N", "N", "N", "N", "B", "B", "B", "B", "B", "B", "N", "N", "N", "N", "N", "N", "B", "B", "B", "B", "B", "B", "N", "N", "N", "N", "N", "N", "B", "B", "B", "B", "B", "B", "N", "N", "N", "N", "N", "N", "B", "B", "B", "B", "B", "B", "N", "N", "N", "N", "N", "N", "B", "B", "B", "B", "B", "B", "N", "N", "N", "N", "N", "N", "B", "B", "B", "B", "B", "B", "B", "B", "B", "B", "B", "N", "B", "N", "N", "N", "N", "N", "B", "B", "B", "B", "N", "B", "B", "N", "N", "N", "N", "N", "B", "B", "B", "B", "B", "B", "N", "N", "N", "N", "N", "N", "B", "B", "B", "B", "B", "B", "N", "N", "N", "N", "N", "N", "Ni", "Y", "Y", "Y", "Y", "Ni", "Ni", "Y", "Ni", "Ni", "Y", "Y", "Y", "Ni", "Ni", "Ni", "Ni", "Y", "Y", "Y", "Y", "Ni", "Ni", "Ni", "Ni", "Y", "Y", "Y", "Y", "Ni", "Ni", "Ni", "Ni", "Y", "Y"], "cartesian_positions_angstrom": [[-7.009, 4.21, -12.774], [-3.212, 4.211, -12.77], [-1.278, 6.372, -12.801], [-5.11, 6.451, -12.758], [-5.109, 3.64, -11.578], [-1.278, 3.671, -11.566], [-3.298, 1.658, -10.756], [-6.921, 1.66, -10.753], [-5.109, 7.054, -10.28], [-6.967, 5.389, -10.216], [-3.253, 5.39, -10.214], [-1.277, -0.016, -9.997], [-5.11, 0.451, -8.91], [-3.824, 1.022, -8.387], [-6.396, 1.021, -8.387], [-1.278, 4.456, -8.292], [-6.395, 4.414, -8.258], [-3.824, 4.416, -8.257], [-7.654, 0.174, -8.317], [-2.566, 0.175, -8.318], [-1.277, 0.939, -8.276], [-5.11, 3.736, -8.072], [-2.538, 3.753, -8.01], [-0.017, 3.753, -8.01], [-2.567, 6.342, -7.08], [-7.649, 6.341, -7.081], [-3.848, 1.8, -7.071], [-6.371, 1.797, -7.069], [-1.276, 5.485, -7.056], [-5.111, 2.698, -7.025], [-1.276, 1.819, -7.034], [-2.551, 2.695, -7.004], [-0.001, 2.695, -7.003], [-5.109, 6.268, -6.997], [-6.357, 5.474, -7.009], [-3.86, 5.476, -7.01], [-5.11, 7.202, -5.794], [-6.388, 0.893, -5.774], [-3.834, 0.895, -5.777], [-2.559, 0.01, -5.765], [-7.661, 0.006, -5.764], [-1.276, 0.902, -5.758], [-1.277, 4.538, -5.745], [-3.823, 4.514, -5.727], [-6.397, 4.513, -5.726], [-2.554, 3.63, -5.703], [-5.11, 3.623, -5.712], [-7.665, 3.63, -5.702], [-6.386, 1.792, -4.486], [-3.836, 1.79, -4.487], [-2.554, 6.327, -4.477], [-7.663, 6.324, -4.475], [-5.11, 2.701, -4.469], [-2.557, 2.705, -4.466], [-1.277, 5.43, -4.471], [-0.004, 2.703, -4.466], [-1.281, 1.798, -4.472], [-6.381, 5.427, -4.464], [-5.108, 6.326, -4.459], [-3.835, 5.426, -4.464], [-1.278, 4.517, -3.194], [-1.278, 0.903, -3.194], [-6.387, 4.517, -3.194], [-6.387, 0.903, -3.194], [-3.832, 4.517, -3.194], [-3.832, 0.903, -3.194], [0.0, 0.0, -3.194], [0.0, 3.613, -3.194], [-5.11, 0.0, -3.194], [-5.11, 3.613, -3.194], [-2.555, 0.0, -3.194], [-2.555, 3.613, -3.194], [0.0, 6.323, -1.916], [0.0, 2.71, -1.916], [-5.11, 6.323, -1.916], [-5.11, 2.71, -1.916], [-2.555, 6.323, -1.916], [-2.555, 2.71, -1.916], [-6.387, 1.807, -1.916], [-6.387, 5.42, -1.916], [-3.832, 1.807, -1.916], [-3.832, 5.42, -1.916], [-1.278, 1.807, -1.916], [-1.278, 5.42, -1.916], [-6.387, 0.903, -0.639], [-6.387, 4.517, -0.639], [-3.832, 0.903, -0.639], [-3.832, 4.517, -0.639], [-1.278, 0.903, -0.639], [-1.278, 4.517, -0.639], [-5.11, 3.613, -0.639], [-5.11, 7.227, -0.639], [-2.555, 3.613, -0.639], [-2.555, 7.227, -0.639], [0.0, 3.613, -0.639], [0.0, 7.227, -0.639], [-5.11, 2.71, 0.639], [-5.11, 6.323, 0.639], [-2.555, 2.71, 0.639], [-2.555, 6.323, 0.639], [-7.665, 2.71, 0.639], [-7.665, 6.323, 0.639], [-3.832, 5.42, 0.639], [-3.832, 1.807, 0.639], [-1.278, 5.42, 0.639], [-1.278, 1.807, 0.639], [-6.387, 5.42, 0.639], [-6.387, 1.807, 0.639], [-3.832, 4.517, 1.916], [-3.832, 0.903, 1.916], [-1.278, 4.517, 1.916], [-1.278, 0.903, 1.916], [-6.387, 4.517, 1.916], [-6.387, 0.903, 1.916], [-2.555, 0.0, 1.916], [-2.555, 3.613, 1.916], [0.0, 0.0, 1.916], [0.0, 3.613, 1.916], [-5.11, 0.0, 1.916], [-5.11, 3.613, 1.916], [-2.555, 6.323, 3.194], [-2.555, 2.71, 3.194], [0.0, 6.323, 3.194], [0.0, 2.71, 3.194], [-5.11, 6.323, 3.194], [-5.11, 2.71, 3.194], [-1.278, 1.807, 3.194], [-1.278, 5.42, 3.194], [-6.387, 1.807, 3.194], [-6.387, 5.42, 3.194], [-3.832, 1.807, 3.194], [-3.832, 5.42, 3.194], [-2.553, 0.002, 4.467], [-5.111, 0.0, 4.468], [-2.554, 3.612, 4.471], [-0.002, 3.609, 4.476], [-5.114, 3.612, 4.471], [-3.834, 0.904, 4.472], [-7.664, -0.002, 4.472], [-1.278, 4.516, 4.474], [-6.389, 4.516, 4.474], [-1.276, 0.9, 4.47], [-3.834, 4.517, 4.468], [-6.386, 0.901, 4.472], [-3.833, 5.436, 5.716], [-1.278, 1.808, 5.748], [-6.39, 1.809, 5.748], [-3.835, 1.821, 5.738], [-2.557, 6.333, 5.739], [-1.274, 5.426, 5.745], [-6.391, 5.425, 5.746], [-5.11, 6.333, 5.74], [-0.001, 2.703, 5.752], [0.001, 6.327, 5.752], [-2.557, 2.713, 5.747], [-5.113, 2.714, 5.748], [-5.118, 0.02, 7.035], [-2.552, 0.02, 7.035], [-7.666, 3.605, 7.063], [-0.005, 0.018, 7.052], [-2.544, 3.624, 7.042], [-5.123, 3.623, 7.043], [-6.39, 0.896, 7.046], [-1.282, 0.896, 7.042], [-3.836, 0.911, 7.055], [-1.274, 4.498, 7.03], [-6.391, 4.498, 7.03], [-3.834, 4.505, 7.021], [-3.832, 5.586, 8.044], [-1.27, 1.89, 8.263], [-6.403, 1.907, 8.241], [-3.832, 1.993, 8.162], [-6.397, 5.476, 8.215], [-1.267, 5.472, 8.218], [-5.094, 6.268, 8.248], [-2.569, 6.266, 8.248], [-0.0, 6.299, 8.274], [-7.668, 2.687, 8.308], [-2.561, 2.714, 8.293], [-5.108, 2.706, 8.3], [-7.659, 5.151, 9.952], [-5.765, 7.14, 10.243], [-1.882, 7.148, 10.236], [-5.804, 3.196, 10.533], [-1.844, 3.186, 10.519], [-7.654, 1.233, 11.802], [-3.825, 1.308, 11.562], [-7.657, 5.756, 12.824], [-5.707, 0.803, 12.962], [-1.94, 0.808, 12.958], [-3.823, 5.914, 12.96], [-7.656, 2.476, 14.192], [-3.823, 2.536, 14.09], [-1.887, 4.55, 14.525], [-5.76, 4.551, 14.516], [-7.654, 4.993, 15.806], [-3.824, 5.015, 15.798], [-1.914, 7.102, 15.756], [-5.733, 7.104, 15.759], [-1.91, 3.404, 17.134], [-5.736, 3.402, 17.133], [-7.657, 1.322, 17.243], [-3.824, 1.327, 17.252], [-1.906, 0.883, 18.57], [-5.742, 0.886, 18.575], [-7.648, 6.02, 18.661], [-3.833, 6.03, 18.666], [-7.661, 2.368, 20.042], [-3.819, 2.367, 20.04], [-1.908, 4.463, 20.044], [-5.739, 4.478, 20.049], [-7.67, 4.92, 21.383], [-3.81, 4.918, 21.383], [-1.907, 6.967, 21.573], [-5.74, 6.946, 21.658]]}}, {"contact_face": "(010)", "contact_strains_percent": [0.5, -6.9], "area_angstrom2": 36.9, "formula": "B60N60Ni12Y14", "electron_barrier_eV": 2.15, "hole_barrier_eV": 3.63, "interface_energy_J_per_m2": 2.77, "k_mesh": [6, 4, 1], "largest_force_eV_per_angstrom": 0.183, "relaxation_settled": true, "thickest_mixed_layer_angstrom": 0.0, "contact_atoms": 26, "contact_atoms_over_3.6_angstrom_from_the_semiconductors": 20, "structure_from_the_learned_potential": {"lattice_angstrom": [[5.11, 0.0, 0.0], [0.0, 7.227, 0.0], [0.047, -0.018, 34.839]], "species": ["Y", "Y", "Ni", "Ni", "Y", "Y", "Ni", "N", "N", "B", "N", "N", "B", "B", "B", "N", "N", "N", "B", "B", "B", "N", "B", "N", "N", "N", "N", "B", "B", "B", "B", "N", "B", "N", "B", "N", "B", "B", "N", "N", "N", "N", "N", "B", "B", "B", "B", "N", "N", "N", "N", "B", "B", "B", "B", "N", "N", "N", "N", "B", "B", "B", "B", "N", "N", "N", "N", "B", "B", "B", "B", "N", "N", "N", "N", "B", "B", "B", "B", "N", "N", "N", "N", "B", "B", "B", "B", "N", "N", "N", "N", "B", "B", "B", "B", "B", "N", "B", "B", "B", "N", "N", "N", "B", "B", "N", "N", "B", "B", "N", "N", "N", "B", "B", "N", "B", "B", "N", "N", "B", "B", "B", "N", "N", "B", "N", "N", "Ni", "Y", "Y", "Ni", "Y", "Y", "Ni", "Ni", "Ni", "Y", "Y", "Ni", "Ni", "Y", "Y", "Ni", "Ni", "Y", "Y"], "cartesian_positions_angstrom": [[3.819, 4.339, -13.842], [2.55, 0.663, -13.836], [5.109, 1.804, -13.772], [1.326, 5.362, -13.64], [5.077, 6.861, -11.766], [1.284, 3.33, -11.613], [2.465, 5.778, -11.43], [0.023, 2.549, -9.636], [2.528, 2.555, -9.62], [1.282, 5.496, -9.553], [2.555, 6.293, -9.543], [5.097, 6.294, -9.528], [3.815, 5.543, -9.452], [3.829, 1.921, -9.356], [1.277, 1.867, -9.295], [3.827, 4.45, -8.373], [1.271, 4.461, -8.358], [3.828, 0.871, -8.309], [2.541, 3.594, -8.293], [2.554, -0.015, -8.292], [5.111, 3.602, -8.288], [1.265, 0.838, -8.267], [5.096, 7.186, -8.266], [2.56, 6.296, -7.03], [2.545, 2.692, -7.02], [5.094, 6.293, -7.014], [5.102, 2.697, -7.021], [1.272, 5.41, -7.011], [3.827, 5.397, -7.001], [3.825, 1.798, -6.984], [1.268, 1.797, -6.963], [1.276, 4.5, -5.757], [5.104, -0.019, -5.729], [3.823, 4.499, -5.747], [2.548, 3.603, -5.728], [3.827, 0.888, -5.743], [2.554, -0.016, -5.733], [5.107, 3.612, -5.728], [1.274, 0.884, -5.733], [2.555, 2.702, -4.469], [5.112, 6.317, -4.467], [5.107, 2.706, -4.474], [2.555, 6.315, -4.474], [1.279, 5.416, -4.466], [3.835, 5.419, -4.457], [3.832, 1.804, -4.455], [1.276, 1.807, -4.452], [3.832, 4.517, -3.194], [3.832, 0.903, -3.194], [1.278, 4.517, -3.194], [1.278, 0.903, -3.194], [0.0, 0.0, -3.194], [0.0, 3.613, -3.194], [2.555, 0.0, -3.194], [2.555, 3.613, -3.194], [0.0, 6.323, -1.916], [0.0, 2.71, -1.916], [2.555, 6.323, -1.916], [2.555, 2.71, -1.916], [1.278, 1.807, -1.916], [1.278, 5.42, -1.916], [3.832, 1.807, -1.916], [3.832, 5.42, -1.916], [1.278, 0.903, -0.639], [1.278, 4.517, -0.639], [3.832, 0.903, -0.639], [3.832, 4.517, -0.639], [2.555, 3.613, -0.639], [2.555, 7.227, -0.639], [5.11, 3.613, -0.639], [5.11, 7.227, -0.639], [2.555, 2.71, 0.639], [2.555, 6.323, 0.639], [0.0, 2.71, 0.639], [0.0, 6.323, 0.639], [3.832, 5.42, 0.639], [3.832, 1.807, 0.639], [1.278, 5.42, 0.639], [1.278, 1.807, 0.639], [3.832, 4.517, 1.916], [3.832, 0.903, 1.916], [1.278, 4.517, 1.916], [1.278, 0.903, 1.916], [0.0, 0.0, 1.916], [0.0, 3.613, 1.916], [2.555, 0.0, 1.916], [2.555, 3.613, 1.916], [0.0, 6.323, 3.194], [0.0, 2.71, 3.194], [2.555, 6.323, 3.194], [2.555, 2.71, 3.194], [1.278, 1.807, 3.194], [1.278, 5.42, 3.194], [3.832, 1.807, 3.194], [3.832, 5.42, 3.194], [2.554, 3.61, 4.456], [1.274, 0.887, 4.471], [5.107, -0.016, 4.454], [0.001, 3.61, 4.456], [2.556, -0.012, 4.459], [3.832, 0.891, 4.475], [1.277, 4.505, 4.478], [3.831, 4.504, 4.478], [1.279, 1.808, 5.694], [3.828, 1.805, 5.713], [5.105, 6.294, 5.739], [5.106, 2.701, 5.754], [3.829, 5.402, 5.731], [1.278, 5.402, 5.739], [2.554, 2.702, 5.747], [2.556, 6.301, 5.759], [1.275, 0.847, 6.992], [5.103, 7.198, 6.991], [2.564, -0.006, 7.023], [3.834, 0.877, 7.028], [0.007, 3.614, 7.024], [2.55, 3.604, 7.022], [1.281, 4.471, 7.085], [3.832, 4.459, 7.093], [1.279, 1.889, 8.008], [3.831, 1.928, 8.073], [3.824, 5.554, 8.187], [5.108, 6.314, 8.25], [2.562, 6.311, 8.269], [1.292, 5.512, 8.285], [2.534, 2.561, 8.348], [0.018, 2.554, 8.366], [2.51, 5.763, 10.155], [1.255, 3.365, 10.322], [0.014, 6.842, 10.489], [1.347, 5.348, 12.385], [3.84, 4.313, 12.566], [2.617, 0.643, 12.556], [0.107, 1.769, 12.531], [2.599, 5.84, 14.631], [3.895, 2.219, 14.637], [0.069, 6.893, 14.637], [1.306, 3.318, 14.653], [1.34, 5.376, 16.786], [0.017, 1.761, 16.786], [2.611, 0.681, 16.784], [3.862, 4.301, 16.786], [2.597, 5.838, 18.933], [3.893, 2.222, 18.933], [0.064, 6.897, 18.931], [1.309, 3.314, 18.922]]}, "structure_relaxed_in_r2scan": {"lattice_angstrom": [[5.11, 0.0, 0.0], [0.0, 7.227, 0.0], [0.005, 0.005, 34.863]], "species": ["Y", "Y", "Ni", "Ni", "Y", "Y", "Ni", "N", "N", "B", "N", "N", "B", "B", "B", "N", "N", "N", "B", "B", "B", "N", "B", "N", "N", "N", "N", "B", "B", "B", "B", "N", "B", "N", "B", "N", "B", "B", "N", "N", "N", "N", "N", "B", "B", "B", "B", "N", "N", "N", "N", "B", "B", "B", "B", "N", "N", "N", "N", "B", "B", "B", "B", "N", "N", "N", "N", "B", "B", "B", "B", "N", "N", "N", "N", "B", "B", "B", "B", "N", "N", "N", "N", "B", "B", "B", "B", "N", "N", "N", "N", "B", "B", "B", "B", "B", "N", "B", "B", "B", "N", "N", "N", "B", "B", "N", "N", "B", "B", "N", "N", "N", "B", "B", "N", "B", "B", "N", "N", "B", "B", "B", "N", "N", "B", "N", "N", "Ni", "Y", "Y", "Ni", "Y", "Y", "Ni", "Ni", "Ni", "Y", "Y", "Ni", "Ni", "Y", "Y", "Ni", "Ni", "Y", "Y"], "cartesian_positions_angstrom": [[3.839, 4.301, -13.802], [2.58, 0.647, -13.84], [5.149, 1.762, -13.775], [1.358, 5.314, -13.712], [5.144, 6.769, -11.767], [1.224, 3.368, -11.573], [2.588, 5.672, -11.404], [0.017, 2.601, -9.595], [2.528, 2.604, -9.588], [1.293, 5.541, -9.597], [2.559, 6.344, -9.531], [5.111, 6.353, -9.528], [3.822, 5.552, -9.569], [3.825, 1.956, -9.355], [1.277, 1.916, -9.276], [3.832, 4.498, -8.364], [1.277, 4.503, -8.349], [3.833, 0.908, -8.292], [2.55, 3.637, -8.339], [2.561, 0.01, -8.325], [5.113, 3.641, -8.335], [1.276, 0.878, -8.259], [5.106, 7.218, -8.306], [2.556, 6.32, -7.03], [2.555, 2.721, -7.017], [5.106, 6.318, -7.018], [5.108, 2.724, -7.019], [1.278, 5.42, -7.042], [3.83, 5.42, -7.041], [3.832, 1.823, -6.995], [1.276, 1.822, -6.981], [1.279, 4.516, -5.755], [5.109, -0.01, -5.744], [3.833, 4.515, -5.757], [2.556, 3.619, -5.745], [3.832, 0.9, -5.745], [2.556, -0.01, -5.746], [5.111, 3.62, -5.744], [1.278, 0.9, -5.74], [2.555, 2.709, -4.468], [5.111, 6.32, -4.466], [5.111, 2.709, -4.468], [2.556, 6.318, -4.467], [1.278, 5.417, -4.475], [3.834, 5.418, -4.474], [3.833, 1.806, -4.468], [1.278, 1.805, -4.465], [3.832, 4.517, -3.194], [3.832, 0.903, -3.194], [1.278, 4.517, -3.194], [1.278, 0.903, -3.194], [0.0, 0.0, -3.194], [0.0, 3.613, -3.194], [2.555, 0.0, -3.194], [2.555, 3.613, -3.194], [0.0, 6.323, -1.916], [0.0, 2.71, -1.916], [2.555, 6.323, -1.916], [2.555, 2.71, -1.916], [1.278, 1.807, -1.916], [1.278, 5.42, -1.916], [3.832, 1.807, -1.916], [3.832, 5.42, -1.916], [1.278, 0.903, -0.639], [1.278, 4.517, -0.639], [3.832, 0.903, -0.639], [3.832, 4.517, -0.639], [2.555, 3.613, -0.639], [2.555, 7.227, -0.639], [5.11, 3.613, -0.639], [5.11, 7.227, -0.639], [2.555, 2.71, 0.639], [2.555, 6.323, 0.639], [0.0, 2.71, 0.639], [0.0, 6.323, 0.639], [3.832, 5.42, 0.639], [3.832, 1.807, 0.639], [1.278, 5.42, 0.639], [1.278, 1.807, 0.639], [3.832, 4.517, 1.916], [3.832, 0.903, 1.916], [1.278, 4.517, 1.916], [1.278, 0.903, 1.916], [0.0, 0.0, 1.916], [0.0, 3.613, 1.916], [2.555, 0.0, 1.916], [2.555, 3.613, 1.916], [0.0, 6.323, 3.194], [0.0, 2.71, 3.194], [2.555, 6.323, 3.194], [2.555, 2.71, 3.194], [1.278, 1.807, 3.194], [1.278, 5.42, 3.194], [3.832, 1.807, 3.194], [3.832, 5.42, 3.194], [2.555, 3.622, 4.47], [1.276, 0.902, 4.464], [5.108, -0.008, 4.47], [0.001, 3.624, 4.468], [2.556, -0.004, 4.472], [3.834, 0.903, 4.471], [1.28, 4.521, 4.477], [3.832, 4.518, 4.477], [1.278, 1.819, 5.708], [3.832, 1.824, 5.723], [5.106, 6.316, 5.741], [5.11, 2.722, 5.738], [3.832, 5.417, 5.765], [1.279, 5.42, 5.768], [2.555, 2.722, 5.742], [2.559, 6.319, 5.748], [1.277, 0.875, 6.986], [5.106, 7.215, 7.03], [2.561, 0.005, 7.047], [3.832, 0.904, 7.017], [0.004, 3.636, 7.056], [2.551, 3.638, 7.064], [1.276, 4.501, 7.073], [3.835, 4.496, 7.089], [1.277, 1.915, 8.001], [3.826, 1.953, 8.079], [3.823, 5.552, 8.293], [5.112, 6.351, 8.252], [2.559, 6.343, 8.256], [1.294, 5.539, 8.32], [2.529, 2.603, 8.312], [0.017, 2.599, 8.32], [2.588, 5.671, 10.128], [1.226, 3.367, 10.297], [0.035, 6.768, 10.491], [1.361, 5.315, 12.436], [3.841, 4.302, 12.527], [2.582, 0.648, 12.563], [0.041, 1.762, 12.498], [2.54, 5.828, 14.624], [3.927, 2.208, 14.645], [0.029, 6.868, 14.626], [1.317, 3.282, 14.648], [1.344, 5.336, 16.793], [-0.046, 1.74, 16.792], [2.571, 0.652, 16.793], [3.859, 4.295, 16.793], [2.541, 5.83, 18.962], [3.929, 2.21, 18.94], [0.031, 6.87, 18.96], [1.318, 3.284, 18.939]]}}], "notes_on_the_results": {"notes": ["the search could add or remove atoms at the chemical potentials given, as if from a reservoir, and the interface energy includes what that gained; had the two crystals been their only source, with pure elements left over, the same cells would give 2.86 J/m², or less if those elements reacted in turn"]}, "run_times": ["structure search with the learned potential PET-MAD, 2 runs (146 to 215 atoms): 794 to 1,522 s each on 16 vCPUs (AMD EPYC).", "r²SCAN relaxation in our DFT code, 2 runs (146 to 215 atoms): 474 to 515 s each on 16 vCPUs (AMD EPYC).", "r²SCAN single point in our DFT code (215 atoms): 1,176 s on 16 vCPUs (AMD EPYC).", "r²SCAN single point in our DFT code (146 atoms): 98 s on 16 vCPUs (AMD EPYC)."]}